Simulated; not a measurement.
{"material": "amorphous Be₂La₂O₅ on Si₃Ge", "family": "amorphous insulators on silicon, germanium and other cubic channels", "design": {"channel": "Si3Ge", "host": "La", "guest": "Be", "share": 0.5, "nitrogen": 0}, "what": "band alignment of amorphous Be₂La₂O₅ and Si₃Ge(001), as the mean of 10 stacks", "method": "A stack is periodic, with two abrupt interfaces on Si₃Ge(001), and has no native oxide, interlayer, hydrogen or fixed charge. The insulator has just enough extra anions to take the electrons of the faces' cut bonds. The channel is an unstrained, ordered cell of eight atoms, and not a random alloy. The insulator was melted and quenched between the faces by the learned potential PET-MAD, with every mass set to 25 u, under restraints that keep the channel whole, its back bonds free of anions, the anions apart and the film unpolarised. Then r²SCAN relaxed it for up to about eight steps at one k-point, with the channel's inner planes held, and lined up the two sides by the potentials at their atoms. The insulator's edges are medians over 6 cells of the glass alone, which PET-MAD quenched and r²SCAN relaxed. They are from PBE0 with 1/ε∞ of exact exchange, in one snapshot of PET-MAD's zero-point and 300 K vibrations. The channel's edges are HSE06's at r²SCAN's lattice, with the valence edge raised as spin–orbit coupling raises r²SCAN's. The code is our DFT code, but for the channel's lattice and spin–orbit shift and the glass's ε∞, which are VASP's. The optical permittivity is from r²SCAN in VASP.", "check_against_measurements": {"summary": "This method failed its check, against internal photoemission from one group on 12 channels and photoemission from seven groups on silicon. Between channels, a change in the insulator's conduction edge over the channel's valence edge was 0.68 eV off (root mean square), where 0.5 was allowed and predicting no change gives 0.70. A change of insulator was 0.69 eV off for electrons, against 0.64, and 0.87 for holes, against 0.92. Without silica, both were about twice as far off as predicting no change. Against internal photoemission, the conduction edges of insulators other than silica lay 0.5 eV too low on silicon, on average, and 0.5 eV too high on germanium. Barriers for holes were 0.7 eV too high on average, and Al₂O₃'s and HfO₂'s on silicon 0.9 to 2.3 eV too high. Nine of the alloy channels weren't compared, SiGe among them. The channel's gap, which the barrier for electrons subtracts, is unchecked, as are the density, the permittivity and the bonds.", "properties": {}}, "caveats": ["The potential feels no long-range field, and it sets where the ions near the interface end up, and so the interface's dipole. Melting eight pairs again in r²SCAN moved their mean barriers by up to 0.7 eV, and the standard errors leave that out.", "A stack has a gap if r²SCAN gives it over 0.3 eV at its one k-point. The others are averaged in, and the mean is unsound if they are the majority.", "By our own rule, a cell is partly crystallised if its cations' strongest Bragg peak is over half a perfect crystal's. Glassy ones have 0.15 to 0.4 of it, and some lie between.", "The hybrid's gaps of these glasses can miss those of real films by about 2 eV either way. Silica's is 9.9 eV against a measured 8.9 (Afanas'ev and Stesmans, 2000)."], "against_photoemission": "This very pair wasn't compared. In the check's AlLaO₃ on Si, the insulator's conduction edge over the channel's valence edge is within 0.1 eV of one group's measured value, and the barrier for holes is 0.36 eV above what follows from that group's gap of the insulator. In the check's LaLuO₃ on Si, the insulator's conduction edge over the channel's valence edge is 0.12 eV below one group's measured value, and the barrier for holes is 0.21 eV above what follows from that group's gap of the insulator. In the check's LaScO₃ on Si, the insulator's conduction edge over the channel's valence edge is 0.18 eV below one group's measured value, and the barrier for holes is within 0.1 eV of what follows from that group's gap of the insulator. This design may miss by another amount.", "percent_of_stacks_with_a_gap": 100.0, "channel_gap_ev": 0.915, "values": {"electron_barrier_ev": 2.441, "hole_barrier_ev": 2.543, "insulator_gap_ev": 5.9, "density_g_cm3": 5.302, "optical_permittivity": 3.806}, "standard_errors_of_sampling": {"electron_barrier_ev": 0.137, "hole_barrier_ev": 0.09, "insulator_gap_ev": 0.117, "density_g_cm3": 0.042, "optical_permittivity": 0.027}, "standard_deviation_between_stacks_ev": 0.25, "with_the_glass_edges_from": {"r2scan": {"electron_barrier_ev": 1.82, "hole_barrier_ev": 1.555}, "hse06": {"electron_barrier_ev": 2.11, "hole_barrier_ev": 2.28}, "dielectric_dependent_pbe0_at_rest": {"electron_barrier_ev": 2.5, "hole_barrier_ev": 2.732}}, "partly_crystallised_but_counted_with_the_rest": {"stacks": "0 of 10", "cells_of_the_glass": "0 of 6"}, "definitions": "The barrier for holes is the channel's valence edge less the insulator's, and that for electrons is the insulator's conduction edge less the channel's. By our own rule, the glass's valence edge passes over one filled level for every 20 anions, which in oxides usually puts it 0.2 to 0.7 eV under the highest, and with nitrogen can put it further. Its conduction edge passes over up to as many empty levels that are spread over fewer than ten atoms.", "run_times": ["r²SCAN and HSE06 on the channel's crystal in our DFT code (8 atoms): 120 s on 16 vCPUs (Intel Xeon).", "melt, quench and vibrations of the glass with PET-MAD, 6 runs (108 atoms): 2,300 to 4,019 s each on 4 vCPUs (AMD EPYC).", "r²SCAN relaxation of the glass in our DFT code, 6 runs (108 atoms): 173 to 615 s each on 16 vCPUs (AMD EPYC, Intel Xeon).", "levels of the glass in our DFT code, once with HSE06 and twice with dielectric-dependent PBE0, 6 runs (108 atoms): 226 to 389 s each on 16 vCPUs (AMD EPYC, Intel Xeon).", "melt and quench of the insulator on the channel with PET-MAD, 10 runs (230 atoms): 471 to 2,095 s each on 16 vCPUs (AMD EPYC, Intel Xeon).", "r²SCAN relaxation of the stack in our DFT code, 10 runs (230 atoms): 203 to 580 s each on 16 vCPUs (Intel Xeon)."]}